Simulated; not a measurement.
{"formula": "Ti8C5", "space_group": "R-3m", "property": "relaxed structure and formation energy", "method": {"name": "r²SCAN", "program": "dft", "known_error": "On alloys and other crystals with few anions or none in our tests, it missed measured formation enthalpies by 0.05 eV per atom and volumes by 1.5% on average. Its competing phases and elements may have used any of our builds. Put on one zero, their energies agreed within 0.13 meV per atom in nine of ten, but about one magnetic run in fifty ended in another state."}, "notes": ["A learned potential took the relaxation's first steps, and DFT finished it. No distortion of lower symmetry was looked for, except any that an order of spins or orbitals brings, so the crystal may be unstable against one.", "In our tests the cohesive energies of 22 transition metals missed by 0.4 eV per atom on average, and a compound carries its elements' errors in proportion.", "The states at the Fermi level are averaged over about 0.1 eV.", "A label such as Ti1 counts that element's sites, in the structure's order.", "A crystal with this formula and space group has been made, but this one began from another, predicted structure, and needn't have the same arrangement of atoms.", "The formation energy is relative to ω-Ti (lower in r²SCAN than its usual form) and graphite.", "The relaxed crystal is itself among the listed phases, one from the Materials Project."], "structure": {"cell": {"a": 3.084, "c": 58.222}, "sites": [["Ti", "6c", 0, 0, 0.0616], ["Ti", "6c", 0, 0, 0.1886], ["Ti", "6c", 0, 0, 0.3129], ["Ti", "6c", 0, 0, 0.4392], ["C", "3a", 0, 0, 0], ["C", "6c", 0, 0, 0.1253], ["C", "6c", 0, 0, 0.377]], "relaxed_in": "r²SCAN", "before_relaxation": {"source": "a calculated one from the Materials Project", "space_group": "R-3m", "cell": {"a": 3.095, "c": 58.299}, "sites": [["Ti", "6c", 0, 0, 0.0615], ["Ti", "6c", 0, 0, 0.1887], ["Ti", "6c", 0, 0, 0.3129], ["Ti", "6c", 0, 0, 0.4389], ["C", "3a", 0, 0, 0], ["C", "6c", 0, 0, 0.125], ["C", "6c", 0, 0, 0.3768]]}}, "values": {"formation_energy_eV_per_atom": -0.816, "energy_above_hull_meV_per_atom": 53, "cohesive_energy_eV_per_atom": 6.63, "band_gap_eV": 0.0, "states_at_fermi_level_per_eV_per_atom": 0.51, "unenhanced_sommerfeld_coefficient_mJ_per_K2_per_mol_of_atoms": 1.21, "density_g_per_cm3": 4.6, "volume_Å3_per_atom": 12.3, "magnetic_order": "antiferromagnetic", "kind_of_order_is_decided_in_this_method": true, "net_moment_μB_per_formula_unit": 0.0, "dimensions_of_bonding": 3, "is_polar": false, "nearest_neighbours_Å": {"Ti–C": 2.07}, "neighbours": {"Ti1": "3 C at 2.07 Å and 12 Ti (3 at 2.99, 6 at 3.08 and 3 at 3.13 Å)", "Ti2 and Ti4": "3 C at 2.11 Å and 12 Ti at 2.88 to 3.13 Å", "Ti3": "6 C (3 at 2.14 and 3 at 2.23 Å) and 12 Ti (3 at 2.98, 3 at 2.99 and 6 at 3.08 Å) [TiC₆ octahedron]", "C1 and C3": "6 Ti at 2.07 to 2.23 Å", "C2": "6 Ti at 2.11 Å"}, "lowest_mixture_of_other_formulas": [{"formula": "Ti3C2", "space_group": "Fddd", "share_of_atoms": 0.962, "formation_energy_eV_per_atom": -0.903, "structure_is_from": "Alexandria"}, {"formula": "Ti", "share_of_atoms": 0.038}], "energy_above_that_mixture_meV_per_atom": 53}, "notes_on_the_results": {"notes": ["The hull is built from a list of measured and predicted phases of these elements, in the same method. Most of those were relaxed by a learned potential and then loosely by DFT, which in a few left the potential's cell as it was. Unlike the crystal, the competing phases and elements weren't searched for opposed orders of spins that no one atom holds, which could lower some of them.", "Another structure of this formula, one from the Materials Project in space group R-3m too but with its atoms arranged differently, lies 32 meV per atom below the crystal. That structure has a formation energy of −0.847 eV per atom and 12.4 Å³ per atom, and is listed with 13 atoms in its primitive cell. On its own mesh of k-points, that structure's gap is zero in r²SCAN.", "Each spin is spread over several atoms or lies between them. The spin density's absolute value adds up to 0.95 μB per formula unit, and the moments within atomic spheres, without their signs, to 0.44. The state that counts as parallel spins has a net moment of 0.39 μB per formula unit, though part of that state's own spin density is opposed, so that its absolute value adds up to 0.52. DFT often gives a metal weak moments that the real one lacks, so this one's may not be real."]}, "run_times": {"relaxation_and_ground_state": ["The learned potential PET-MAD, first guess at the structure, which DFT may not use (13 atoms): 16 s on 4 vCPUs (Intel Xeon).", "r²SCAN single point, 18 runs: from 8 s (13 atoms, 256 k-points, light settings) to 67 s (26 atoms, 256 k-points, spin-polarised) on 4 vCPUs, summing to 8.3 min.", "r²SCAN single point, 7 runs (spin-polarised): from 9 s (13 atoms, 392 k-points, light settings) to 1.8 min (26 atoms, 961 k-points) on 16 vCPUs, summing to 5.8 min.", "r²SCAN relaxation (13 atoms, 289 k-points, spin-polarised, 6 steps): 23 s on 16 vCPUs (AMD EPYC).", "r²SCAN single point with band energies (26 atoms, 256 k-points, bands at 93 k-points, spin-polarised): 2.7 min on 4 vCPUs (Intel Xeon).", "Together these used 2.4 vCPU-hours."]}}